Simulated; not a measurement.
{"formula": "LaYMg2", "space_group": "Fm-3m", "property": "Bader charges", "method": {"name": "r²SCAN, with Bader's analysis of the density", "program": "our DFT code", "known_error": "In our tests on over 100 crystals, our DFT code's and VASP's mean charges of an element differed by 0.01 e in the median, and by about 0.3 e at most, in perchlorates, where our DFT code's match a calculation with all the electrons."}, "notes": ["A Bader charge is not an oxidation state: in a salt it's usually smaller, and in an alloy it also counts how the atoms share the space.", "Our own script averages the atoms' charges, and gives any maximum of the density on a bond between two like atoms of a non-metal or metalloid to those atoms.", "Electrons between the atoms, as in an electride, count as an atom's unless the density has a maximum there."], "values": {"mean_charges_e": {"La": 0.61, "Y": 0.98, "Mg": -0.8}, "mean_basin_volumes_Å3": {"La": 32.0, "Y": 24.9, "Mg": 30.7}}, "structure": {"cell": {"a": 7.792}, "sites": [["La", "4a", 0, 0, 0], ["Y", "4b", 0.5, 0.5, 0.5], ["Mg", "8c", 0.25, 0.25, 0.25]], "relaxed_in": "r²SCAN", "starting_structure": "a calculated one from the Alexandria database"}, "ground_state": {"method": "r²SCAN", "program": "our DFT code", "energy_above_hull_meV_per_atom": 3, "magnetic_order": "none"}, "run_times": {"this_property": ["Our DFT code, r²SCAN single point with Bader charges (4 atoms, 12×12×12 k-mesh): 9 s on 4 vCPUs (AMD EPYC)."]}}